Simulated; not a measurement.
{"formula": "La2CuTiS5", "space_group": "Cmc2_1", "property": "magnetic ground state among collinear orders", "method": {"name": "r²SCAN", "program": "dft", "known_error": "On insulators without a U in our tests, it told rightly whether a magnet has a net moment or is an antiferromagnet in 124 of 135, missed measured ordered moments by 0.4 μB on average, and gave an order to 9 of 22 that really have none. Its competing phases and elements may have used one too. Put on one zero, their energies agreed within 0.13 meV per atom in nine of ten, but about one magnetic run in fifty ended in another state."}, "notes": ["The moments are spins alone, and a site's is that within a sphere whose radius is about 0.4 of its atom's shortest bond.", "A label such as S1 counts that element's sites, in the structure's order."], "caution": "Some of these results are doubtful; see the notes after them.", "values": {"magnetic_order": "antiferromagnetic", "kind_of_order_is_decided_in_this_method": true, "net_moment_μB_per_formula_unit": 0.0, "site_moments_μB": {"Ti": [0.67, -0.67], "S1": [0.03, -0.03]}, "list_of_orders": [{"order": "the ground state's order (spins opposed in all of the Ti–Ti pairs at 3.93 Å, half at 6.36 Å and half at 8.50 Å)", "energy_meV_per_magnetic_atom": -36}, {"order": "spins opposed in none of the Ti–Ti pairs at 3.93 Å, all at 6.36 Å and all at 8.50 Å", "energy_meV_per_magnetic_atom": -4.7}, {"order": "spins opposed in none of the Ti–Ti pairs at 3.93 Å, all at 6.36 Å and none at 8.50 Å", "energy_meV_per_magnetic_atom": -4.3}, {"order": "spins opposed in none of the Ti–Ti pairs at 3.93 Å, half at 6.36 Å and none at 8.50 Å", "energy_meV_per_magnetic_atom": -2.2}, {"order": "parallel spins", "energy_meV_per_magnetic_atom": 0}]}, "structure": {"cell": {"a": 3.908, "b": 16.566, "c": 11.48}, "sites": [["La", "4a", 0, 0.1168, 0], ["La", "4a", 0, 0.128, 0.3845], ["Cu", "4a", 0, 0.434, 0.2494], ["Ti", "4a", 0, 0.1914, 0.6823], ["S", "4a", 0, 0.0513, 0.6478], ["S", "4a", 0, 0.2922, 0.036], ["S", "4a", 0, 0.3055, 0.3294], ["S", "4a", 0, 0.3474, 0.6887], ["S", "4a", 0, 0.4983, 0.9208]], "relaxed_in": "r²SCAN", "starting_structure": "a calculated one from the Alexandria database"}, "ground_state": {"method": "r²SCAN", "program": "dft", "energy_above_hull_meV_per_atom": 14}, "notes_on_the_results": {"notes": ["By their coarse meshes of k-points, the list's energies can be several meV off.", "Spins are opposed in all of the Ti–Ti pairs at 3.91 Å. The spins form (110) layers 1.5 to 2.3 Å apart, two up and two down.", "This is the lowest state found from eight collinear starts. The list's distances and energies, per Ti, are from rougher runs with fewer k-points, on the structure relaxed from parallel spins. With the two compared states relaxed and with the full k-points, this state lies 39 meV per Ti below parallel spins. The list leaves out further states, from −2.1 up.", "Without a U, the gap in r²SCAN of a compound with moments on an open d shell can be several times too narrow."]}}